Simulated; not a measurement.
{"defect": "a dangling bond on As, backed by two Ga and one Al", "passivant": "H", "place": "1.0 Å into the GaAs from interface 2, the lower As-terminated (001) face of GaAs under Al₂O₃", "stack": "Al₂O₃ on As-terminated GaAs(001)", "series": ["one dangling bond's passivants (at H107, a dangling bond on As, backed by two Ga and one Al) in a stack of Al₂O₃ on As-terminated GaAs(001), by the passivant", "H on the dangling bonds in a stack of Al₂O₃ on As-terminated GaAs(001)"], "model": "The clean cell has 242 atoms and is 11.3 × 11.3 Å in the plane. It repeats 19 Å of GaAs and 12 Å of amorphous Al₂O₃, with no vacuum. The cell is a periodic stack of 19 Å of GaAs(001), at its own r²SCAN lattice in the plane, and 12 Å of amorphous Al₂O₃, of about 3.1 g/cm³. The channel's two faces have 12 As–Al and 4 As–H bonds, and 4 As–As between their own atoms. The film has just enough oxygen to close every shell. The learned potentials NEP89 and PET-MAD melted the film and cooled it over about 110 ps, with restraints that kept the faces' chosen bonds, the layers and a small dipole, and kept it from crystallising. It was chosen from several such quenches for a clean gap and a weak field in the channel, in r²SCAN. r²SCAN made and undid 24 defects in it, to let it settle, and relaxed its atoms and its period. A real interface has many local structures, and this is only one model. Its faces' As was allowed to bond to the film's metal but not to O, which sets a large dipole. Eight As atoms there are threefold. In HSE06 the film's bands, and probably its defects' levels with them, lie 1.0 eV lower against the channel than on a cation-terminated (001) face, and the barrier for electrons is 0.4 eV in place of 1.4. Measured barriers are nearer the latter.", "method": "Plane-wave PAW DFT in our DFT code, with waves that fade out about a cutoff of 510 eV and end at 561, the one k-point (¼, ¼, ¼) and 0.01 eV of Gaussian smearing. The meta-GGA r²SCAN and the screened hybrid HSE06 each relaxed all the atoms, at a fixed lattice. The learned potential PET-MAD, which knows no charge, relaxed 10 starts of the bare defect and 12 with the passivant, and proposed their forms. Rough neutral single points, and then the relaxed states' orbitals, suggested which charges could be stable with the Fermi level between about -1.6 and 1.8 eV on HSE06's scale below. No charge past ±4 was tried, nor past ±2 in a cell that differs from the clean one only by an O atom or an added H. r²SCAN relaxed the likeliest forms, and any that were built by rule, with the charge +1, 0 or −1 when bare and +2, +1 or 0 with the passivant. In each charge that the passivated one held, it also relaxed any new form among the lowest two that another learned potential found from those forms and 32 or more distortions. HSE06 relaxed the lowest of them, and further starts. Each charge's lowest state was then solved again with a free spin and a search for lower electronic states. A charge counts only if it stays at the defect, and its periodic images are removed by this study's own solution of Komsa and Pasquarello's model for layered dielectrics. The single points are only of the charges that HSE06 holds. So small a cell can't show a shallow level. A layer's band edges are calculated apart, in the same functional on a k-mesh, and lined up by the potential at its inner atoms. They are the bulk material's, and lack a thin layer's confinement, though a monolayer's are those of the lone sheet. A crystal's have r²SCAN's shift from spin–orbit coupling, which nothing else has, and a glass's lie in the tails of its bands. No energy has vibrations or temperature.", "known_errors": "Against 10 measured activation energies of H₂'s reaction with dangling bonds and of the H's loss, with zero-point terms, HSE06 was 0.35 eV off on average (16% of their size). That missed our marks, but beat predicting no change between like cases. The others' mean misses were: HISS 0.36 eV (17%), r²SCAN 0.39 eV (18%). At the Si and Ge of a channel, its barriers counted from H₂ in the gas were on average 0.33 eV too low (21%), and its energies to free an H atom 0.48 eV too high (18%). Some of the measured barriers count from H₂ dissolved in the oxide, which could move that first error by 0.1 eV (6%) either way. Those are all in Si, SiGe, SiC or SiO₂, and no other material's, passivant's or step's energy was checked. r²SCAN's anharmonic X–H stretches were on average 2.6% from 12 measured ones, some of them on free surfaces. That failed our check, as it did no better between like cases than predicting no change. Against 10 measured levels of dangling bonds at Si and SiC under SiO₂, HSE06 was 0.58 eV off on average (28% of the gap). That failed our check, as it did no better between like cases than predicting no change. On Si its +1/0 levels were on average 0.31 eV too low (28%), and its 0/−1 levels 0.13 eV too high (12%). On SiC those of a C adatom over a second-layer C, which may not be the measured centre, were 2.01 eV too high (62%). Against 46 measured levels of main-group defects in bulk crystals, placed in the middle of such stacks' channels, HSE06 gave a value for 43, and was 0.13 eV off on average (7% of the gap). That missed our marks, but beat predicting no change between like cases. Against 24 measured levels of transition metals placed likewise, HSE06 was 0.18 eV off on average (13% of the gap). That passed our check. Against 9 measured levels in insulators, which are less surely assigned, HSE06 gave a value for 7, and was 0.54 eV off on average (8% of the insulator's calculated gap), mostly too low. That missed our marks, but beat predicting no change between like cases. Against 36 measured valence offsets at insulators, HSE06 was 0.73 eV off on average (36% of their size), mostly too low. That missed our marks, but beat predicting no change between like cases. HSE06's isotropic hyperfine couplings were a median of 22% from 9 measured ones. That missed our marks, but beat predicting no change between like cases. This stack's HSE06 barrier for holes from GaAs into amorphous Al₂O₃, as a mean over its interfaces, is 1.01 eV (36%) over the median of 3 laboratories' measurements, which span 0.7 eV. This stack's HSE06 barrier for electrons from the valence edge of GaAs into amorphous Al₂O₃, as a mean over its interfaces, is 1.87 eV (54%) under the median of 2 laboratories' measurements. A 4×4 k-mesh moved r²SCAN's formation energies of seven defects by up to 0.03 eV (about 1%) in a stack on Si that is 12 Å wide, and a Si vacancy's by 0.18 eV (about 5%) in one of 11 Å. The search for forms had one round unless the method says two, and it can miss a lower one, above all in a glass. After one round, a harder search put some charge over 0.1 eV lower in r²SCAN in 18 of 70 random defects, by 0.55 eV on average (19% of those formation energies) and up to 1.3. After two, a third round did so in 8 of 50 others, by 0.47 eV on average (23% of those formation energies) and up to 1.0. A state with fewer than two unpaired electrons had our DFT code's light search for lower electronic states, and its standard one lowered none of 180 such states. In 139 defects, VASP's r²SCAN levels on the same structures differed by 0.02 eV on average (0.8% of the first layer's HSE06 gap). In 73 cases drawn at random, a wider search from another seed found a passivated form over 0.1 eV lower in r²SCAN for 21, by up to 3.44 eV (74% of its binding energy). In 69 cases, VASP's r²SCAN binding energy on the same structures differed by 0.03 eV on average (0.5%).", "notes": ["The passivated site is the clean stack's own, which was built round this H.", "In each charge the search preferred forms in which the passivant stays as a cap on that atom. One with other bonds can be lower.", "The lone interstitial: In HSE06's charge +1 it brings the new bonds As37–H243 and Ga46–H243. In HSE06's charge −1 it brings the new bond Ga41–H243.", "With the passivant: In r²SCAN charge +1 lies 0.49 eV lower, by its relaxation alone, once the defect has moved to a site nearby, which isn't counted here.", "With the passivant: In r²SCAN charge 0 lies 0.20 eV lower, by its relaxation alone, once the clean stack itself has rebonded, which r²SCAN's values leave out and the other functionals' include. So its levels and U with that charge don't compare with theirs.", "With the passivant: At a level outside the gap of GaAs, one of the two charges would in time give its carrier to those bands. It stays at the defect here, since this thin cell's gap is wider or its own atoms hold it.", "The interstitial H that some binding energies count from isn't at the named place in every charge. In HSE06 its charge −1 lies 9.5 Å into the GaAs."], "conventions": "Edges, levels and orbitals count from each functional's own valence edge of GaAs, where that layer comes nearest to the bare defect, though a lone interstitial inside that layer counts from the edge at its own place. A built-in field makes that edge vary with depth, which moves any energy that changes the charge. A binding energy is what it takes to remove the passivant, and a reaction energy is negative where passivation gives energy off. An energy at an edge or at mid-gap has the Fermi level there in GaAs, and each defect in its lowest held charge. Atoms keep their numbers in the clean stack, added ones follow those, and z runs across the layers. Each near atom is at its periodic image nearest the defect, so a bond may cross the cell's edge. An IAO charge is an atom's charge in our DFT code's intrinsic atomic orbitals.", "band_edges_eV": {"HSE06": {"GaAs": {"valence": 0.0, "conduction": 1.25}, "amorphous Al₂O₃": {"valence": -3.64, "conduction": 1.79}}, "HISS": {"GaAs": {"valence": 0.0, "conduction": 1.62}, "amorphous Al₂O₃": {"valence": -4.22, "conduction": 2.29}}, "TASK": {"GaAs": {"valence": 0.0, "conduction": 1.56}, "amorphous Al₂O₃": {"valence": -3.36, "conduction": 2.76}}, "r²SCAN": {"GaAs": {"valence": 0.0, "conduction": 0.85}, "amorphous Al₂O₃": {"valence": -3.06, "conduction": 1.32}}, "G₀W₀ from HSE06, in the bulk crystal, on HSE06's scale, with no like correction to the defect's levels": {"known_error": "G₀W₀'s edges aren't shown to be better than the hybrids'. It has no vertex terms or vibrations, its gap of Si is 1.41 eV, or 26% over the 1.12 measured at room temperature, and a start from r²SCAN made seven crystals' gaps 6 to 15% narrower.", "GaAs": {"valence": -0.58, "conduction": 0.91}}}, "binding_energy_eV": {"against a free H atom": {"with both in charge +1": {"HSE06": 0.85, "HISS": 0.85, "r²SCAN": 1.02}, "at the valence edge": {"HSE06": 1.57, "HISS": 1.72, "r²SCAN": 1.61}, "at mid-gap": {"HSE06": 1.82, "HISS": 1.9, "r²SCAN": 2.03}, "at the conduction edge": {"HSE06": 2.12, "HISS": 1.99, "r²SCAN": 2.33}}, "against interstitial H, as found at one place 7.3 Å into the GaAs": {"at the valence edge, where HSE06 gives that the charge +1": {"HSE06": 0.04, "r²SCAN": 0.21}, "at mid-gap, where HSE06 gives that the charge +1": {"HSE06": 0.92, "r²SCAN": 1.06}, "at the conduction edge, where HSE06 gives that the charge −1": {"HSE06": 1.02, "r²SCAN": 1.31}}}, "reaction_energy_at_mid-gap_eV": {"exchanging atoms with H₂ molecules": {"HSE06": 0.44, "HISS": 0.36, "r²SCAN": 0.3}}, "effect on the gap of GaAs": {"bare, it has a deep level in the gap; with the passivant, it has a deep level in the gap": ["HSE06", "HISS"], "bare, it has a deep level in the gap; with the passivant, it is neutral across the gap": ["TASK", "r²SCAN"]}, "lowest_held_charges_as_the_Fermi_level_rises_through_that_gap": {"bare": {"HSE06": ["+1", "−1"], "HISS": ["+1", "−1"], "TASK": ["+1", "−1"], "r²SCAN": ["+1", "−1"]}, "passivated": {"HSE06": ["+2", "0"], "HISS": ["+2", "0"], "TASK": ["0"], "r²SCAN": ["0"]}}, "charge_transition_levels_eV": {"bare": {"+1/−1": {"HSE06": 1.09, "HISS": 1.26, "TASK": 0.89, "r²SCAN": 0.79}}, "passivated": {"+2/+1, which are never the lowest together in HSE06": {"HSE06": 0.71, "HISS": 0.88, "TASK": 0.65, "r²SCAN": 0.44}, "+2/0": {"HSE06": 0.18, "HISS": 0.32, "TASK": -0.1, "r²SCAN": -0.07}, "+1/0, which are never the lowest together in HSE06": {"HSE06": -0.35, "HISS": -0.24, "TASK": -0.84, "r²SCAN": -0.58}}}, "agreement_of_the_functionals": {"spread_of_the_binding_energy_at_mid-gap": "0.21 eV, or 12% of HSE06's binding energy", "all_give_the_reaction_with_the_elements_one_sign": true}, "bare_at_mid-gap_in_HSE06": [{"charge": "+1", "net_spin_moment_mu_B": 0, "atoms": [{"atom": "As3", "bonds_angstrom": {"As6": 2.483, "Ga11": 2.491, "Ga12": 2.519, "Al184": 2.774}, "bond_angles_degrees": [92.9, 99.7, 102.8, 107.6, 117.2, 132.5], "iao_charge": -0.08, "iao_charge_in_the_clean_stack": -0.13}], "new_bonds_angstrom": {"As3–As6": 2.48}, "largest_move_of_a_host_atom_angstrom": {"within 5 Å": 1.23, "beyond": 0.12}, "included_correction_for_periodic_images_eV": 0.04}], "passivated_in_HSE06": [{"charge": "+2", "net_spin_moment_mu_B": 0, "atoms": [{"atom": "As3", "bonds_angstrom": {"H107": 1.536, "As6": 2.457, "Ga11": 2.542, "Al184": 2.742}, "bond_angles_degrees": [97.7, 98.0, 100.8, 100.8, 112.5, 140.5], "iao_charge": 0.1, "iao_charge_in_the_clean_stack": -0.13}, {"atom": "H107", "bonds_angstrom": {"As3": 1.536}, "iao_charge": -0.03, "iao_charge_in_the_clean_stack": 0.03}, {"atom": "Ga12", "bonds_angstrom": {"As2": 2.392, "As17": 2.412, "As20": 2.431}, "bond_angles_degrees": [104.1, 119.1, 132.3], "iao_charge": 0.2, "iao_charge_in_the_clean_stack": 0.09}], "distances_across_the_defect_angstrom": {"As3–H107": 1.54}, "new_bonds_angstrom": {"As3–As6": 2.46}, "broken_bonds_angstrom": {"As3–Ga12": 3.5}, "largest_move_of_a_host_atom_angstrom": {"within 5 Å": 1.74, "beyond": 0.15}, "included_correction_for_periodic_images_eV": 0.17}, {"charge": "+1", "net_spin_moment_mu_B": 1, "atoms": [{"atom": "As3", "bonds_angstrom": {"H107": 1.539, "As6": 2.453, "Ga11": 2.555, "Al184": 2.71}, "bond_angles_degrees": [97.7, 98.3, 100.9, 101.9, 112.8, 139.2], "iao_charge": 0.09, "iao_charge_in_the_clean_stack": -0.13}, {"atom": "H107", "bonds_angstrom": {"As3": 1.539}, "iao_charge": -0.04, "iao_charge_in_the_clean_stack": 0.03}, {"atom": "As1", "bonds_angstrom": {"Ga10": 2.441, "Al162": 2.496, "Ga9": 2.544, "As8": 2.776}, "bond_angles_degrees": [95.5, 101.6, 103.4, 103.7, 110.4, 140.6], "iao_charge": -0.19, "iao_charge_in_the_clean_stack": -0.12}, {"atom": "Ga12", "bonds_angstrom": {"As2": 2.39, "As17": 2.412, "As20": 2.43}, "bond_angles_degrees": [103.5, 118.9, 132.8], "iao_charge": 0.2, "iao_charge_in_the_clean_stack": 0.09}], "distances_across_the_defect_angstrom": {"As3–H107": 1.54}, "new_bonds_angstrom": {"As3–As6": 2.45}, "broken_bonds_angstrom": {"As3–Ga12": 3.52}, "largest_move_of_a_host_atom_angstrom": {"within 5 Å": 1.75, "beyond": 0.21}, "hirshfeld_spins": {"As1": 0.27, "As8": 0.18, "Al211": 0.09, "Ga10": 0.04}, "hyperfine_couplings_MHz": [{"atom": "As8", "isotope": "As-75", "isotropic": 1006.5, "principal_values": [951.9, 968.9, 1098.9]}, {"atom": "As1", "isotope": "As-75", "isotropic": 820.9, "principal_values": [732.3, 733.3, 997.1]}, {"atom": "As7", "isotope": "As-75", "isotropic": 301.5, "principal_values": [295.0, 298.8, 310.7]}, {"atom": "Al211", "isotope": "Al-27", "isotropic": 204.9, "principal_values": [196.7, 198.0, 219.8]}], "localised_orbitals": [{"eV": 0.46, "spin": "up", "filling": 1.0, "share_on_the_near_atoms": 0.33, "largest_shares": {"As1": 0.22, "As8": 0.17, "Al211": 0.07, "As7": 0.05}}], "included_correction_for_periodic_images_eV": 0.05}, {"charge": "0", "net_spin_moment_mu_B": 0, "atoms": [{"atom": "As3", "bonds_angstrom": {"H107": 1.52, "Ga11": 2.437, "Ga12": 2.476, "Al184": 2.786}, "bond_angles_degrees": [90.5, 91.7, 94.0, 103.7, 119.0, 136.8], "iao_charge": -0.13, "iao_charge_in_the_clean_stack": -0.13}, {"atom": "H107", "bonds_angstrom": {"As3": 1.52}, "iao_charge": 0.03, "iao_charge_in_the_clean_stack": 0.03}], "distances_across_the_defect_angstrom": {"As3–H107": 1.52}, "largest_move_of_a_host_atom_angstrom": {"within 5 Å": 0.01, "beyond": 0.01}, "included_correction_for_periodic_images_eV": 0.0, "near_atoms_angstrom": {"H107": [-0.53, -0.53, 0.13], "As3": [0.53, 0.53, -0.13], "Ga11": [-0.54, 2.08, 1.41], "Ga12": [2.13, -0.71, 1.3], "Al184": [0.57, 0.09, -2.88], "O196": [0.59, -1.75, -2.64], "O215": [-1.27, -0.13, -3.14], "As6": [-2.29, -2.51, -0.35], "As24": [-2.07, 0.7, 2.73], "Ga16": [-3.33, -0.69, 1.0], "As17": [0.75, -2.13, 2.77], "O125": [2.43, 0.26, -2.7], "Al180": [-1.27, -2.11, -2.71], "O208": [0.56, 1.98, -3.1], "Ga9": [-0.75, -3.45, 1.23], "As2": [3.05, -2.46, -0.12], "Al154": [3.43, -1.15, -2.15], "Ga27": [-0.64, -0.68, 4.18], "Al221": [2.48, 2.07, -3.02]}}], "hydrogen's_vibrations_in_r²SCAN": {"charge": "0", "stretches_with_only_that_bond's_atoms_moving_per_cm": [{"bond": "As3–H107", "length_angstrom": 1.52, "with_H": {"harmonic": 2077, "anharmonic_fundamental": 1950}, "with_D": {"harmonic": 1479, "anharmonic_fundamental": 1415}}], "harmonic_modes_of_its_H_with_all_other_atoms_held_per_cm": [565, 608, 2066], "their_zero_point_energy_eV": {"H": 0.201, "D": 0.142}}, "higher_forms_with_the_passivant": {"charge +2": {"r²SCAN": [{"eV_higher": 0.32, "net_spin_moment_mu_B": 0, "new_bonds_angstrom": {"As6–H107": 1.72}}]}}, "run_times": ["r²SCAN relaxation in our DFT code, 45 runs (241 to 243 atoms): 146 to 2,433 s each on 16 vCPUs (AMD EPYC, AMD EPYC 9755, AMD EPYC 9R45, Intel Xeon, Intel Xeon 6975P-C, Intel Xeon Platinum 8488C).", "search of the defect's forms with the learned potential PET-MAD, 4 runs (241 to 243 atoms): 136 to 420 s each on 16 vCPUs (AMD EPYC, Intel Xeon).", "r²SCAN single point with a search for lower states in our DFT code, 9 runs (241 to 243 atoms): 100 to 707 s each on 32 vCPUs (AMD EPYC, AMD EPYC 9755, Intel Xeon).", "r²SCAN rough single points on the proposed forms in our DFT code, 7 runs (241 to 243 atoms): 45 to 205 s each on 16 vCPUs (AMD EPYC, Intel Xeon, Intel Xeon 6975P-C).", "r²SCAN relaxation in our DFT code, 3 runs (241 atoms): 29 to 39 s each on one H100.", "HSE06 relaxation in our DFT code (242 atoms): 32 s on one H200.", "HSE06 single point with a search for lower states in our DFT code (242 atoms): 48 s on one H200.", "HSE06 relaxation in our DFT code, 10 runs (241 to 243 atoms): 246 to 2,585 s each on 32 vCPUs (AMD EPYC, AMD EPYC 9755, Intel Xeon).", "HSE06 single point with a search for lower states in our DFT code, 6 runs (241 to 243 atoms): 46 to 67 s each on one H100.", "HISS single point with a search for lower states in our DFT code, 2 runs (241 to 242 atoms): 891 to 1,328 s each on 32 vCPUs (AMD EPYC, Intel Xeon).", "HISS single point with a search for lower states in our DFT code (242 atoms): 74 s on one H200.", "HISS single point with a search for lower states in our DFT code, 3 runs (241 to 242 atoms): 62 to 69 s each on one H100.", "TASK single point with a search for lower states in our DFT code, 4 runs (241 to 242 atoms): 99 to 339 s each on 32 vCPUs (AMD EPYC, AMD EPYC 9755, Intel Xeon).", "relaxations with a learned potential, and not DFT, 9 runs (242 to 243 atoms): 4 to 10 s each on one shared H100.", "HSE06 relaxation in our DFT code (242 atoms): 18 s on one H100.", "HSE06 single point with a search for lower states in our DFT code, 2 runs (242 atoms): 991 to 1,250 s each on 32 vCPUs (AMD EPYC).", "TASK single point with a search for lower states in our DFT code, 2 runs (242 atoms): 14 to 18 s each on one H100.", "r²SCAN displacements of hydrogen in our DFT code (242 atoms): 822 s on 16 vCPUs (Intel Xeon)."]}